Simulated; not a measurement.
{"formula": "Tl2BaTcBr8", "space_group": "P2/m", "property": "relaxed structure and formation energy", "method": {"name": "r²SCAN+rVV10", "program": "our DFT code", "known_error": "On layered crystals in our tests, it missed measured formation enthalpies by 0.08 eV per atom and volumes by 1.9% on average. Its competing phases and elements may have used any of our builds. Put on one zero, their energies agreed within 0.13 meV per atom in nine of ten, but about one magnetic run in fifty ended in another state."}, "notes": ["The values with spin–orbit coupling rest on a further run, with no atom moved and the spins started along c. All the others leave it out. In our tests on six compounds, our DFT code and VASP differed by 0.01 eV per atom on average in the coupling's effect on the formation energy.", "The hull is built from a list of measured and predicted phases of these elements, in the same method. Most of those were relaxed by a learned potential and then loosely by DFT, which in a few left the potential's cell as it was.", "In our tests the cohesive energies of 22 transition metals missed by 0.4 eV per atom on average, and a compound carries its elements' errors in proportion.", "Without spin–orbit coupling, which lowers free atoms of Tl, Pb, Bi and Po, the cohesive energy is too high.", "The density takes Tc's mass number as 98.", "A label such as Br1 counts that element's sites, in the structure's order.", "Our list of phases has no other structure of this formula, so none was compared.", "Technetium has no stable isotope, so this crystal is radioactive.", "Its gap is called direct or indirect in the zone of the magnetic cell, which is twice as large as the crystal's primitive cell and folds its bands.", "Without a U, the gap in r²SCAN+rVV10 of a compound with moments on an open d shell can be several times too narrow.", "r²SCAN+rVV10 can choose the wrong magnetic order, or give one to a crystal that really has none."], "structure": {"cell": {"a": 6.113, "b": 9.175, "c": 8.079, "beta": 113.28}, "sites": [["Tl", "2i", 0, 0.257, 0], ["Ba", "1c", 0, 0, 0.5], ["Tc", "1f", 0, 0.5, 0.5], ["Br", "2m", 0.3008, 0, 0.2483], ["Br", "2n", 0.2393, 0.5, 0.3145], ["Br", "4o", 0.2634, 0.3035, 0.7056]], "relaxed_in": "r²SCAN+rVV10", "before_relaxation": {"source": "a calculated one from the Alexandria database", "space_group": "P2/m", "cell": {"a": 6.646, "b": 9.134, "c": 8.376, "beta": 109.75}, "sites": [["Tl", "2i", 0, 0.2579, 0], ["Ba", "1c", 0, 0, 0.5], ["Tc", "1f", 0, 0.5, 0.5], ["Br", "2m", 0.2583, 0, 0.2379], ["Br", "2n", 0.2365, 0.5, 0.3222], ["Br", "4o", 0.2366, 0.3035, 0.6928]]}}, "values": {"formation_energy_eV_per_atom": -1.134, "energy_above_hull_meV_per_atom": 116, "cohesive_energy_eV_per_atom": 3.25, "band_gap_eV": 1.09, "gap_is_direct": false, "least_direct_gap_eV": 1.21, "density_g_per_cm3": 5.12, "volume_Å3_per_atom": 34.68, "magnetic_order": "antiferromagnetic", "kind_of_order_is_decided_in_this_method": true, "net_moment_μB_per_formula_unit": 0.0, "formation_energy_with_spin_orbit_eV_per_atom": -1.105, "band_gap_with_spin_orbit_eV": 1.06, "dimensions_of_bonding": 2, "is_polar": false, "nearest_neighbours_Å": {"Tc–Br": 2.47, "Tl–Br": 3.17, "Ba–Br": 3.24}, "neighbours": {"Tl": "6 Br (2 at 3.17, 2 at 3.26 and 2 at 3.38 Å)", "Ba": "8 Br (2 at 3.24, 4 at 3.32 and 2 at 3.94 Å)", "Tc": "6 Br (2 at 2.47 and 4 at 2.55 Å) [TcBr₆ octahedron]", "Br1": "2 Tl at 3.17 Å and 2 Ba at 3.24 and 3.94 Å", "Br2": "1 Tc at 2.47 Å and 2 Tl at 3.26 Å", "Br3": "1 Tc at 2.55 Å, 1 Ba at 3.32 Å and 1 Tl at 3.38 Å"}, "lowest_mixture_of_other_formulas": [{"formula": "Tl2TcBr6", "space_group": "Fm-3m", "share_of_atoms": 0.75, "formation_energy_eV_per_atom": -0.815, "structure_is_from": "OQMD"}, {"formula": "BaBr2", "space_group": "Pnma", "share_of_atoms": 0.25, "formation_energy_eV_per_atom": -2.556, "structure_is_from": "the Materials Project"}], "energy_above_that_mixture_meV_per_atom": 116}, "notes_on_the_results": {"notes": ["DFT reaches this structure both by itself and after a learned potential has taken the relaxation's first steps. No distortion of lower symmetry was looked for, except any that an order of spins or orbitals brings, so the crystal may be unstable against one.", "Through its 6 Br, Tl shares edges with 2 Tl, 2 Ba and 2 Tc, and corners with 2 Ba. Through its 8 Br, Ba shares edges with 4 Tl, 2 Ba and 2 Tc, and corners with 4 Tl. Through its 6 Br, Tc shares edges with 4 Tl and 2 Ba.", "The strongest bonds, judged by their lengths, form layers, and the shortest contact between those is Br–Br at 3.40 Å.", "The formation energy is relative to hcp Tl, bcc Ba, hcp Tc and solid Br₂."]}, "run_times": {"relaxation_and_ground_state": ["The learned potential PET-MAD, first guess at the structure, which DFT may not use (12 atoms): 17 s on 4 vCPUs (AMD EPYC).", "Our DFT code, r²SCAN+rVV10 single point, 3 runs (12 atoms): from 7 s (48 k-points, light settings) to 9 s (24 k-points, spin-polarised) on 4 vCPUs (AMD EPYC), summing to 24 s.", "Our DFT code, r²SCAN+rVV10 single point, 20 runs (spin-polarised): from 4 s (12 atoms, 48 k-points, light settings) to 13 s (12 atoms, 60 k-points, light settings) on 16 vCPUs, summing to 2.4 min.", "Our DFT code, r²SCAN+rVV10 relaxation, 6 runs (spin-polarised): from 5 s (12 atoms, 20 k-points, 2 steps) to 20 s (12 atoms, 108 k-points, 2 steps) on 16 vCPUs, summing to 77 s.", "Our DFT code, r²SCAN+rVV10 single point with band energies, 4 runs (24 atoms, spin-polarised): from 10 s (12 k-points, bands at 10 k-points) to 40 s (54 k-points, bands at 47 k-points) on 16 vCPUs (AMD EPYC), summing to 1.7 min.", "Our DFT code, r²SCAN+rVV10+SOC single point with band energies (24 atoms, 12 k-points, bands at 10 k-points): 31 s on 16 vCPUs (Intel Xeon).", "Together these used 97 vCPU-minutes."]}}